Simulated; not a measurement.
{"formula": "Mn3RuIr12", "space_group": "P4/mmm", "property": "magnetic ground state among collinear orders", "method": {"name": "r²SCAN", "program": "dft", "known_error": "On metals of V to Ni other than oxides and halides in our tests, it told rightly whether a magnet has a net moment or is an antiferromagnet in 82 of 96, made strong magnets' net moments 14% too large on average, and gave moments to 13 of 22 that have no magnetic order. Its competing phases and elements may have used any of our builds. Put on one zero, their energies agreed within 0.13 meV per atom in nine of ten, but about one magnetic run in fifty ended in another state."}, "notes": ["The moments are spins alone, and a site's is that within a sphere whose radius is about 0.4 of its atom's shortest bond.", "A label such as Mn1 counts that element's sites, in the structure's order.", "The values with spin–orbit coupling rest on a further run, with no atom moved and the spins started along c. All the others leave it out.", "Plain r²SCAN's moments in the antiferromagnetic metals that we tested were about right where the measured ones are large, but 1 to 2 μB too high where those are about 2 μB or less. Plain r²SCAN also gives moments, small or large, to many metals that have no magnetic order."], "caution": "Some of these results are doubtful; see the notes after them.", "structure": {"cell": {"a": 3.817, "c": 15.336}, "sites": [["Mn", "1a", 0, 0, 0], ["Mn", "2g", 0, 0, 0.2487], ["Ru", "1b", 0, 0, 0.5], ["Ir", "1c", 0.5, 0.5, 0], ["Ir", "1d", 0.5, 0.5, 0.5], ["Ir", "2h", 0.5, 0.5, 0.2501], ["Ir", "4i", 0, 0.5, 0.125], ["Ir", "4i", 0, 0.5, 0.3763]], "relaxed_in": "r²SCAN", "starting_structure": "a calculated one from the Alexandria database"}, "values": {"magnetic_order": "antiferromagnetic", "kind_of_order_is_decided_in_this_method": true, "net_moment_μB_per_formula_unit": 0.0, "site_moments_μB": {"Mn1": [3.43, -3.43], "Mn2": [3.46, -3.46], "Ir3": [0.07, -0.07], "Ir5": [0.1, -0.1]}, "with_spin_orbit": {"sizes_of_spin_moments_μB": {"Mn": 3.45}}, "without_it_on_the_same_k_points": {"sizes_of_spin_moments_μB": {"Mn": 3.45}}, "list_of_orders": [{"order": "the ground state's order (spins opposed in all of the Mn1–Mn2 pairs at 3.77 Å, none of the Mn1–Mn1 pairs at 3.82 Å and all of the Mn2–Mn2 pairs at 7.78 Å)", "energy_meV_per_magnetic_atom": -52}, {"order": "spins opposed in none of the Mn1–Mn2 pairs at 3.77 Å, half of the Mn1–Mn1 pairs at 3.82 Å and all of the Mn2–Mn2 pairs at 7.78 Å", "energy_meV_per_magnetic_atom": -34}, {"order": "spins opposed in all of the Mn1–Mn2 pairs at 3.77 Å, none of the Mn1–Mn1 pairs at 3.82 Å and none of the Mn2–Mn2 pairs at 7.78 Å", "energy_meV_per_magnetic_atom": -34}, {"order": "parallel spins", "energy_meV_per_magnetic_atom": 0}]}, "ground_state": {"method": "r²SCAN", "program": "dft", "energy_above_hull_meV_per_atom": 10}, "notes_on_the_results": {"notes": ["By their coarse meshes of k-points, the list's energies can be several meV off.", "Spins are opposed in all of the Mn1–Mn2 pairs at 3.81 Å and in none of the Mn1–Mn1 pairs at 3.82 Å. The spins form alternating (001) layers, 3.8 to 7.7 Å apart.", "This is the lowest state found from 13 collinear starts. The list's distances and energies, per Mn, are from rougher runs with fewer k-points, on the structure relaxed from parallel spins. With the two compared states relaxed and with the full k-points, this state lies 57 meV per Mn below parallel spins. The list leaves out further states, from −32 up."]}}